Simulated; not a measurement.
{"formula": "Hf4In2CP", "space_group": "P-3m1", "property": "electric field gradients and quadrupole couplings", "method": {"name": "r²SCAN", "program": "dft", "known_error": "In our tests on 74 crystals, 83 quadrupole couplings of various elements lay typically 10% from the measured ones, and within 25% four times in five, though small ones can be far off."}, "notes": ["The gradients are for atoms at rest. Vzz is the tensor's principal value of largest size. A coupling is the size of eQVzz/h, for the isotope's tabulated quadrupole moment Q (Stone, IAEA, INDC(NDS)-0833, 2021). A site's number counts its element's sites in the structure's order.", "Spin–orbit coupling is left out, which can move the gradients at and beside Hf and In. In our tests it moved some heavy elements' by next to nothing, and Bi's in Bi₂Se₃ by over half."], "caution": "Some of these results are doubtful; see the notes after them.", "values": {"sites": {"Hf1": {"Vzz_1e21_V_per_m2": 9.4, "asymmetry": 0.0, "isotope": "177Hf", "quadrupole_coupling_size_MHz": 766, "highest_NQR_line_MHz": 164}, "Hf2": {"Vzz_1e21_V_per_m2": 7.45, "asymmetry": 0.0, "isotope": "177Hf", "quadrupole_coupling_size_MHz": 607, "highest_NQR_line_MHz": 130}, "In": {"Vzz_1e21_V_per_m2": -24.3, "asymmetry": 0.0, "Vzz_axis": "along c", "isotope": "115In", "quadrupole_coupling_size_MHz": 453, "highest_NQR_line_MHz": 75.5}, "C": {"Vzz_1e21_V_per_m2": 0.06, "asymmetry": 0.0}, "P": {"Vzz_1e21_V_per_m2": 1.55, "asymmetry": 0.0}}}, "structure": {"cell": {"a": 3.406, "c": 15.145}, "sites": [["Hf", "2d", "1/3", "2/3", 0.0795], ["Hf", "2d", "1/3", "2/3", 0.3997], ["In", "2d", "1/3", "2/3", 0.7601], ["C", "1a", 0, 0, 0], ["P", "1b", 0, 0, 0.5]], "relaxed_in": "r²SCAN", "starting_structure": "a calculated one from the Open Quantum Materials Database"}, "ground_state": {"method": "r²SCAN", "program": "dft", "energy_above_hull_meV_per_atom": 50, "magnetic_order": "none"}, "notes_on_the_results": {"notes": ["By Löwdin's projections, In's p orbital along the axis of Vzz holds 1.04 electrons, and the two across it 0.63 each on average. These counts move charge from anions to cations, so they compare only between sites with like neighbours, and to about 0.03 electron. In our tests such counts followed large changes of a gradient, but not always those of about 10%.", "At Hf1, Hf2, C and P, a coarser mesh of k-points may change the gradient by up to a quarter, or by 0.04 × 10²¹ V/m² where it is small."]}, "run_times": {"this_property": ["r²SCAN single point with electric field gradients, 2 runs (8 atoms): 10 s (1,805 k-points) and 22 s (3,042 k-points) on 16 vCPUs (AMD EPYC).", "r²SCAN single point (8 atoms, 900 k-points): 32 s on 4 vCPUs (AMD EPYC).", "Together these used 11 vCPU-minutes."]}}